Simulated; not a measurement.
{"formula": "SrCl2", "space_group": "Fm-3m", "property": "the elastic constants, and the bulk, shear and Young's moduli", "method": {"name": "small strains, starting from the crystal as relaxed in revPBE+D3", "program": "our DFT code", "run_in": "revPBE+D3", "as_run": ["Our DFT code strained the relaxed crystal, in revPBE+D3."], "in_general": "The cell is strained slightly along each independent direction, its atoms are relaxed, and the elastic constants are read from the stresses, in the ground state's own method and magnetic order. The moduli are Hill's means for a dense polycrystal at 0 K. They say how a perfect crystal gives at first, and nothing of when it yields or breaks. Our DFT code, VASP or ABINIT gives the forces and stresses, and our own scripts fit the constants to them. Outside our DFT code they also relax the atoms, and they correct VASP's stress for its cutoff."}, "notes": ["Our DFT code strained the relaxed crystal, in revPBE+D3."], "values": {"bulk_modulus_in_GPa": 35, "shear_modulus_in_GPa": 14, "Young's_modulus_in_GPa": 36}, "structure": {"cell": {"a": 6.981}, "sites": [["Sr", "4a", 0, 0, 0], ["Cl", "8c", 0.25, 0.25, 0.25]], "relaxed_in": "revPBE+D3", "starting_structure": "a measured one from the Crystallography Open Database"}, "notes_on_the_results": {"notes": ["Elastic constants in GPa (atoms relaxed under strains of about 1%): C₁₁ = 68.6, C₁₂ = 17.4, C₄₄ = 8.8.", "A polycrystal, by Hill's mean: bulk modulus 34.5 GPa, shear modulus 13.7 GPa, Young's modulus 36.4 GPa, Poisson's ratio 0.32."]}, "run_times": {"this_calculation": ["Our DFT code, revPBE+D3 relaxation in a fixed cell for the elastic constants, 2 runs (3 atoms, 6×6×6 k-mesh): 2 s (2 steps) and 6 s (3 steps) on 4 vCPUs."]}}